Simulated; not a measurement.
{"formula": "Ti2CrPt2CuAl2", "space_group": "P-4m2", "property": "altermagnetism and spin splitting", "method": {"name": "r²SCAN", "program": "dft", "known_error": "Its classing of a given order agreed with a second analysis for all 137 antiferromagnets in our tests, so it is as sure as the calculated order and structure."}, "notes": ["The values leave out spin–orbit coupling.", "The remaining notes are on the crystal's structure and ground state.", "r²SCAN puts the magnetic metals Cr, Fe and Co too low in energy beside many of their compounds, so one that has been made can seem unstable, most of all where that element is among its competing phases."], "caution": "The crystal's structure or ground state is in some doubt; see the notes after the results.", "structure": {"cell": {"a": 4.284, "c": 6.147}, "sites": [["Ti", "2g", 0, 0.5, 0.2437], ["Cr", "1a", 0, 0, 0], ["Pt", "1b", 0.5, 0.5, 0], ["Pt", "1d", 0, 0, 0.5], ["Cu", "1c", 0.5, 0.5, 0.5], ["Al", "2g", 0, 0.5, 0.75]], "relaxed_in": "r²SCAN", "starting_structure": "a calculated one from the Open Quantum Materials Database"}, "values": {"is_altermagnet": false, "largest_spin_moment_within_a_sphere_μB": 0.46}, "ground_state": {"method": "r²SCAN", "program": "dft", "energy_above_hull_meV_per_atom": 52, "magnetic_order": "antiferromagnetic"}, "notes_on_the_results": {"notes": ["In the calculated order, spins are parallel out to 6.06 Å, and opposed in all of the Cr–Cr pairs at 6.15 Å and in all at 7.49 Å. The real crystal's pattern can be another.", "It isn't an altermagnet, since a translation takes one spin's atoms to the other's, which makes the two spins' bands the same at every k-point. None of the orders that were searched is one.", "The remaining notes are on the crystal's structure and ground state.", "Only some starts reach its moments, and DFT often gives such a metal moments that the real one lacks, so this one's may not be real."]}}